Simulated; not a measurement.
{"material": "Al on ZnTe(001)", "family": "semiconductors under one contact", "design": {"semiconductor": "ZnTe", "face": "(001)", "contact": "Al"}, "name": "Al on ZnTe(001)", "semiconductor": "ZnTe", "semiconductor_face": "(001)", "contact": "Al", "contact_structure": "fcc", "contact_space_group": "Fm-3m", "spin": "none, so any magnetic order is left out", "terminating_element": null, "segregated_element": null, "method": "Periodic cells of alternating semiconductor and contact, each with two interfaces and its own orientation of the contact, which takes the strain. The learned potential PET-MAD chose each cell's endings and arrangement. Our DFT code then relaxed all but the semiconductor's middle in r²SCAN (PAW, 480 eV). A barrier joins r²SCAN's Fermi level to the bulk's HSE06 band edges through the electrostatic potential in that middle, with spin–orbit coupling in the valence edge. It and the interface energy are means of the cell's two interfaces. The interface energy is against the bulk semiconductor and the strained contact, whose strain energy is the learned potential's, at the chemical potentials given, which are in the middle of any range that is left free, and against the pure element for any added atoms. That with no reservoir has each cell at the potentials that favour it least, of those that the two crystals allow. A relaxation has settled once its forces are under 0.12 eV/Å and the next step promises under 0.03 eV, or once they are under 0.35 eV/Å and two steps have gained under 0.03 eV.", "check_against_measurements": {"summary": "The calculated electron barriers were compared with 84 published values, for cleanly laid metals and a few silicides on 16 semiconductors, and their difference between two semiconductors under one contact was 0.42 eV off (root mean square), or 0.38 eV without two partly finished cases. Diamond, SiC, GaN and ZnO were then set aside, as their barriers had been 0.6 to 1.2 eV off in separate checks of changing the contact, and on the other eleven it was 0.30 eV off, against 0.58 eV for predicting none, with barriers that were 0.16 eV too low on average, and nearly 0.4 eV on ZnS, ZnTe and CdTe. The difference between two contacts on one III–V crystal was worse than predicting none, and so was that between two nitrides or other such compounds on Si or Ge. On Ge, counting a later comparison, six of the seven contacts that were calculated under 0.35 eV measure 0.49 to 0.60. The ordered alloys, InAs, GaSb, AlSb, AlP, BP, BAs, BeTe, CdSe, the polar faces of CdS, compound contacts on any of these but Si and Ge, hole barriers, interface energies and the effect of changing the face are unchecked.", "properties": {"electron barrier": {"bar": "missed, with an error in a change of 0.42 eV, against a bar of 0.40 and 1.50 for predicting no change, once two partly finished cases are counted", "least_change_taken_as_resolved": "0.45 eV"}}, "failed": {"a barrier's change between two contacts on one III–V crystal": "an error in a change of 0.22 eV, against a bar of 0.40 and 0.17 for predicting no change", "a barrier's change between two nitrides or other such compounds on Si or Ge": "an error in a change of 0.36 eV, against a bar of 0.40 and 0.26 for predicting no change"}}, "notes": ["every interface is clean and at 0 K; the search lets the outer 3 to 4 Å of each crystal mix, which for a reactive metal can take up most or all of the contact, as that may be only 11 Å thick", "the search is short and can miss the lowest arrangement, and the barriers have no image lowering or band bending", "the k-mesh is shifted to leave out the zone's centre, so states at a band's very edge aren't sampled; a negative barrier means that the Fermi level lies in the band, and its size is rough", "VASP supplied the band edges' small steps from the k-mesh to the true extrema, and the spin–orbit shift"], "caution": "Some of these results are doubtful; see the notes after them.", "electron_barrier_eV": 0.83, "hole_barrier_eV": 1.13, "hse06_band_gap_eV": 1.96, "interface_energy_J_per_m2": 0.86, "interface_energy_with_no_reservoir_J_per_m2": 1.1, "values_are": "means over the cells", "cells_without_a_result": 0, "barrier_standard_error_eV": 0.1, "barrier_standard_error_is": "from the 0.14 eV by which such a contact's cells usually scatter", "chemical_potentials_against_the_elements_eV": {"Zn": -0.57, "Te": -0.57, "Al": 0.0}, "cells": [{"contact_face": "(100)", "contact_strains_percent": [-3.1, -3.1], "area_angstrom2": 37.4, "formula": "Al29Te16Zn14", "electron_barrier_eV": 0.87, "hole_barrier_eV": 1.09, "interface_energy_J_per_m2": 0.82, "k_mesh": [4, 4, 1], "largest_force_eV_per_angstrom": 0.108, "relaxation_settled": true, "thickest_mixed_layer_angstrom": 0.0, "contact_atoms": 29, "contact_atoms_over_3.6_angstrom_from_the_semiconductors": 25, "structure_from_the_learned_potential": {"lattice_angstrom": [[4.324, 4.324, 0.0], [-4.324, 4.324, 0.0], [0.451, -3.026, 37.1]], "species": ["Al", "Al", "Al", "Al", "Al", "Al", "Al", "Te", "Te", "Zn", "Zn", "Te", "Te", "Zn", "Zn", "Te", "Te", "Zn", "Zn", "Te", "Te", "Zn", "Zn", "Te", "Te", "Zn", "Zn", "Te", "Te", "Zn", "Zn", "Te", "Te", "Zn", "Zn", "Te", "Te", "Al", "Al", "Al", "Al", "Al", "Al", "Al", "Al", "Al", "Al", "Al", "Al", "Al", "Al", "Al", "Al", "Al", "Al", "Al", "Al", "Al", "Al"], "cartesian_positions_angstrom": [[-0.386, 5.132, -13.685], [0.382, 7.877, -13.683], [-1.321, 2.607, -13.652], [1.317, 1.752, -13.65], [2.16, 4.342, -13.586], [1.356, 6.375, -11.596], [-1.362, 6.619, -11.588], [-2.164, 4.334, -10.024], [2.164, 4.334, -9.906], [-0.067, 4.275, -8.412], [-4.259, 4.379, -8.408], [0.0, 2.165, -6.856], [0.001, 6.488, -6.927], [2.162, 6.486, -5.35], [2.162, 2.162, -5.35], [-2.162, 4.324, -3.822], [2.162, 4.324, -3.822], [4.324, 4.324, -2.293], [0.0, 4.324, -2.293], [0.0, 2.162, -0.764], [0.0, 6.486, -0.764], [2.162, 6.486, 0.764], [2.162, 2.162, 0.764], [-2.162, 4.324, 2.293], [2.162, 4.324, 2.293], [4.324, 4.324, 3.822], [0.0, 4.324, 3.822], [0.0, 2.162, 5.35], [0.0, 6.486, 5.35], [2.165, 6.455, 6.866], [2.159, 2.192, 6.866], [-2.164, 4.322, 8.354], [2.162, 4.323, 8.46], [-0.067, 4.393, 9.924], [0.066, 8.582, 9.928], [-0.003, 2.166, 11.422], [-0.0, 6.485, 11.542], [2.286, 5.698, 13.11], [2.037, 2.971, 13.113], [0.014, 2.175, 15.102], [-2.579, 3.021, 15.161], [-1.717, 5.653, 15.164], [3.543, 3.955, 15.187], [0.804, 4.716, 15.201], [-3.433, 4.799, 17.23], [0.012, 6.504, 17.223], [-0.862, 3.885, 17.243], [2.596, 5.634, 17.219], [1.756, 3.045, 17.23], [3.475, 3.905, 19.299], [-1.712, 5.634, 19.333], [-2.582, 3.042, 19.308], [0.886, 4.775, 19.306], [0.013, 2.179, 19.288], [1.74, 3.057, 21.383], [-3.417, 4.765, 21.382], [-0.01, 6.515, 21.382], [-0.846, 3.895, 21.394], [2.613, 5.638, 21.377]]}, "structure_relaxed_in_r2scan": {"lattice_angstrom": [[4.324, 4.324, 0.0], [-4.324, 4.324, 0.0], [0.592, -2.945, 37.253]], "species": ["Al", "Al", "Al", "Al", "Al", "Al", "Al", "Te", "Te", "Zn", "Zn", "Te", "Te", "Zn", "Zn", "Te", "Te", "Zn", "Zn", "Te", "Te", "Zn", "Zn", "Te", "Te", "Zn", "Zn", "Te", "Te", "Zn", "Zn", "Te", "Te", "Zn", "Zn", "Te", "Te", "Al", "Al", "Al", "Al", "Al", "Al", "Al", "Al", "Al", "Al", "Al", "Al", "Al", "Al", "Al", "Al", "Al", "Al", "Al", "Al", "Al", "Al"], "cartesian_positions_angstrom": [[-0.434, 5.084, -13.688], [0.347, 7.83, -13.677], [-1.366, 2.532, -13.606], [1.309, 1.712, -13.557], [2.117, 4.265, -13.534], [1.362, 6.449, -11.461], [-1.28, 6.608, -11.523], [-2.152, 4.36, -10.003], [2.177, 4.338, -9.906], [-0.038, 4.286, -8.405], [-4.26, 4.381, -8.401], [0.001, 2.172, -6.848], [0.003, 6.494, -6.909], [2.162, 6.486, -5.35], [2.162, 2.162, -5.35], [-2.162, 4.324, -3.822], [2.162, 4.324, -3.822], [4.324, 4.324, -2.293], [0.0, 4.324, -2.293], [0.0, 2.162, -0.764], [0.0, 6.486, -0.764], [2.162, 6.486, 0.764], [2.162, 2.162, 0.764], [-2.162, 4.324, 2.293], [2.162, 4.324, 2.293], [4.324, 4.324, 3.822], [0.0, 4.324, 3.822], [0.0, 2.162, 5.35], [0.0, 6.486, 5.35], [2.163, 6.446, 6.869], [2.156, 2.189, 6.87], [-2.188, 4.316, 8.336], [2.14, 4.317, 8.44], [-0.095, 4.362, 9.903], [0.041, 8.567, 9.909], [-0.028, 2.146, 11.404], [-0.028, 6.462, 11.504], [2.236, 5.646, 13.021], [2.037, 2.973, 13.034], [0.01, 2.181, 15.036], [-2.583, 2.983, 15.086], [-1.745, 5.648, 15.126], [3.554, 3.962, 15.15], [0.806, 4.715, 15.162], [-3.417, 4.782, 17.272], [0.034, 6.514, 17.274], [-0.824, 3.902, 17.298], [2.642, 5.644, 17.238], [1.752, 3.048, 17.274], [3.521, 3.914, 19.369], [-1.665, 5.644, 19.397], [-2.546, 3.052, 19.376], [0.92, 4.772, 19.363], [0.056, 2.185, 19.342], [1.8, 3.055, 21.46], [-3.38, 4.785, 21.444], [0.06, 6.523, 21.473], [-0.795, 3.93, 21.478], [2.667, 5.654, 21.46]]}}, {"contact_face": "(100)", "contact_strains_percent": [2.1, 2.1], "area_angstrom2": 74.8, "formula": "Al55Te36Zn32", "electron_barrier_eV": 0.8, "hole_barrier_eV": 1.16, "interface_energy_J_per_m2": 0.9, "rough_electron_barriers_at_the_semiconductors_upper_and_lower_faces_from_the_field_in_its_middle_eV": [0.86, 0.74], "k_mesh": [4, 4, 1], "largest_force_eV_per_angstrom": 0.032, "relaxation_settled": true, "thickest_mixed_layer_angstrom": 0.0, "contact_atoms": 55, "contact_atoms_over_3.6_angstrom_from_the_semiconductors": 45, "structure_from_the_learned_potential": {"lattice_angstrom": [[8.647, 0.0, 0.0], [0.0, 8.647, 0.0], [-4.316, 0.491, 39.954]], "species": ["Al", "Al", "Al", "Al", "Al", "Al", "Al", "Al", "Al", "Al", "Al", "Al", "Al", "Al", "Te", "Te", "Te", "Te", "Zn", "Zn", "Zn", "Zn", "Te", "Te", "Te", "Te", "Zn", "Zn", "Zn", "Zn", "Te", "Te", "Te", "Te", "Zn", "Zn", "Zn", "Zn", "Te", "Te", "Te", "Te", "Zn", "Zn", "Zn", "Zn", "Te", "Te", "Te", "Te", "Zn", "Zn", "Zn", "Zn", "Te", "Te", "Te", "Te", "Zn", "Zn", "Zn", "Zn", "Te", "Te", "Te", "Te", "Zn", "Zn", "Zn", "Zn", "Te", "Te", "Te", "Te", "Zn", "Zn", "Zn", "Zn", "Te", "Te", "Te", "Te", "Al", "Al", "Al", "Al", "Al", "Al", "Al", "Al", "Al", "Al", "Al", "Al", "Al", "Al", "Al", "Al", "Al", "Al", "Al", "Al", "Al", "Al", "Al", "Al", "Al", "Al", "Al", "Al", "Al", "Al", "Al", "Al", "Al", "Al", "Al", "Al", "Al", "Al", "Al", "Al", "Al"], "cartesian_positions_angstrom": [[6.508, 4.361, -16.85], [6.508, 7.115, -16.829], [6.508, 1.583, -16.811], [3.657, 4.448, -16.788], [3.674, 1.434, -16.805], [0.712, 4.447, -16.775], [0.7, 1.434, -16.795], [0.75, 7.264, -16.782], [3.624, 7.266, -16.789], [2.198, 2.911, -15.118], [5.123, 8.64, -14.907], [7.874, 8.644, -14.908], [5.099, 4.348, -14.525], [7.897, 4.353, -14.524], [4.399, 6.551, -13.057], [8.58, 6.559, -13.053], [4.366, 2.116, -13.047], [8.618, 2.122, -13.049], [2.166, 6.475, -11.563], [2.165, 2.167, -11.456], [6.488, 6.51, -11.422], [6.494, 2.156, -11.388], [2.167, 8.625, -9.991], [2.167, 4.346, -9.987], [6.49, 4.34, -9.929], [6.49, 8.648, -9.893], [4.318, 4.328, -8.404], [0.014, 4.329, -8.405], [0.025, 8.648, -8.393], [4.307, 8.648, -8.392], [4.317, 6.485, -6.891], [4.315, 2.167, -6.895], [0.008, 6.485, -6.891], [0.01, 2.167, -6.896], [6.486, 2.162, -5.35], [6.486, 6.486, -5.35], [2.162, 2.162, -5.35], [2.162, 6.486, -5.35], [6.486, 4.324, -3.822], [6.486, 8.647, -3.822], [2.162, 4.324, -3.822], [2.162, 8.647, -3.822], [0.0, 0.0, -2.293], [0.0, 4.324, -2.293], [4.324, 0.0, -2.293], [4.324, 4.324, -2.293], [0.0, 2.162, -0.764], [0.0, 6.486, -0.764], [4.324, 2.162, -0.764], [4.324, 6.486, -0.764], [2.162, 6.486, 0.764], [2.162, 2.162, 0.764], [6.486, 6.486, 0.764], [6.486, 2.162, 0.764], [2.162, 8.647, 2.293], [2.162, 4.324, 2.293], [6.486, 8.647, 2.293], [6.486, 4.324, 2.293], [4.324, 4.324, 3.822], [4.324, 0.0, 3.822], [8.647, 4.324, 3.822], [8.647, 0.0, 3.822], [4.324, 6.486, 5.35], [4.324, 2.162, 5.35], [8.647, 6.486, 5.35], [8.647, 2.162, 5.35], [6.486, 2.166, 6.855], [6.486, 6.448, 6.856], [2.162, 2.137, 6.858], [2.162, 6.53, 6.872], [6.483, 8.629, 8.35], [2.161, 4.325, 8.366], [6.482, 4.304, 8.442], [2.162, 0.023, 8.464], [0.053, 4.336, 9.906], [8.576, 0.075, 9.92], [4.265, 4.338, 9.913], [4.391, 0.072, 9.928], [8.604, 6.5, 11.457], [4.36, 6.499, 11.468], [8.55, 2.199, 11.519], [4.443, 2.201, 11.52], [2.154, 6.746, 13.088], [6.508, 3.209, 13.288], [6.495, 6.01, 13.33], [0.859, 0.654, 13.552], [3.515, 0.652, 13.555], [5.081, 7.694, 15.142], [7.944, 7.694, 15.146], [2.182, 4.94, 15.181], [8.029, 4.797, 15.276], [4.982, 4.795, 15.286], [7.934, 1.991, 15.322], [5.093, 1.989, 15.323], [2.19, 2.095, 15.396], [2.191, 7.733, 15.535], [0.717, 6.274, 17.255], [0.746, 3.443, 17.296], [0.71, 0.566, 17.288], [6.515, 6.295, 17.204], [6.513, 3.44, 17.277], [6.514, 0.496, 17.156], [3.664, 6.276, 17.255], [3.632, 3.443, 17.3], [3.669, 0.568, 17.289], [7.931, 4.87, 19.233], [7.938, 1.974, 19.238], [7.936, 7.754, 19.214], [5.1, 4.868, 19.232], [5.09, 1.973, 19.238], [5.093, 7.753, 19.214], [2.192, 4.873, 19.244], [2.19, 1.979, 19.242], [2.191, 7.752, 19.189], [6.514, 3.436, 21.245], [6.514, 0.534, 21.226], [6.515, 6.32, 21.192], [3.665, 3.437, 21.192], [3.616, 0.526, 21.198], [3.657, 6.317, 21.158], [0.722, 3.439, 21.188], [0.77, 0.526, 21.195], [0.73, 6.318, 21.154]]}, "structure_relaxed_in_r2scan": {"lattice_angstrom": [[8.647, 0.0, 0.0], [0.0, 8.647, 0.0], [-4.32, 0.63, 39.845]], "species": ["Al", "Al", "Al", "Al", "Al", "Al", "Al", "Al", "Al", "Al", "Al", "Al", "Al", "Al", "Te", "Te", "Te", "Te", "Zn", "Zn", "Zn", "Zn", "Te", "Te", "Te", "Te", "Zn", "Zn", "Zn", "Zn", "Te", "Te", "Te", "Te", "Zn", "Zn", "Zn", "Zn", "Te", "Te", "Te", "Te", "Zn", "Zn", "Zn", "Zn", "Te", "Te", "Te", "Te", "Zn", "Zn", "Zn", "Zn", "Te", "Te", "Te", "Te", "Zn", "Zn", "Zn", "Zn", "Te", "Te", "Te", "Te", "Zn", "Zn", "Zn", "Zn", "Te", "Te", "Te", "Te", "Zn", "Zn", "Zn", "Zn", "Te", "Te", "Te", "Te", "Al", "Al", "Al", "Al", "Al", "Al", "Al", "Al", "Al", "Al", "Al", "Al", "Al", "Al", "Al", "Al", "Al", "Al", "Al", "Al", "Al", "Al", "Al", "Al", "Al", "Al", "Al", "Al", "Al", "Al", "Al", "Al", "Al", "Al", "Al", "Al", "Al", "Al", "Al", "Al", "Al"], "cartesian_positions_angstrom": [[6.507, 4.325, -16.866], [6.507, 7.106, -16.857], [6.508, 1.466, -16.873], [3.722, 4.396, -16.799], [3.718, 1.322, -16.849], [0.646, 4.394, -16.792], [0.651, 1.322, -16.843], [0.706, 7.187, -16.818], [3.661, 7.187, -16.82], [2.191, 2.82, -15.326], [5.14, 8.639, -14.934], [7.868, 8.639, -14.932], [5.122, 4.366, -14.509], [7.876, 4.365, -14.507], [4.395, 6.574, -13.049], [8.593, 6.573, -13.046], [4.386, 2.137, -13.019], [8.598, 2.137, -13.017], [2.171, 6.508, -11.547], [2.168, 2.198, -11.485], [6.492, 6.539, -11.432], [6.493, 2.187, -11.374], [2.167, 8.659, -9.976], [2.167, 4.364, -9.976], [6.49, 4.37, -9.913], [6.49, 8.667, -9.882], [4.315, 4.343, -8.412], [0.017, 4.343, -8.412], [0.028, 8.659, -8.401], [4.304, 8.659, -8.4], [4.317, 6.496, -6.877], [4.316, 2.178, -6.884], [0.008, 6.496, -6.877], [0.009, 2.178, -6.884], [6.486, 2.162, -5.35], [6.486, 6.486, -5.35], [2.162, 2.162, -5.35], [2.162, 6.486, -5.35], [6.486, 4.324, -3.822], [6.486, 8.647, -3.822], [2.162, 4.324, -3.822], [2.162, 8.647, -3.822], [0.0, 0.0, -2.293], [0.0, 4.324, -2.293], [4.324, 0.0, -2.293], [4.324, 4.324, -2.293], [0.0, 2.162, -0.764], [0.0, 6.486, -0.764], [4.324, 2.162, -0.764], [4.324, 6.486, -0.764], [2.162, 6.486, 0.764], [2.162, 2.162, 0.764], [6.486, 6.486, 0.764], [6.486, 2.162, 0.764], [2.162, 8.647, 2.293], [2.162, 4.324, 2.293], [6.486, 8.647, 2.293], [6.486, 4.324, 2.293], [4.324, 4.324, 3.822], [4.324, 0.0, 3.822], [8.647, 4.324, 3.822], [8.647, 0.0, 3.822], [4.324, 6.486, 5.35], [4.324, 2.162, 5.35], [8.647, 6.486, 5.35], [8.647, 2.162, 5.35], [6.486, 2.144, 6.876], [6.486, 6.415, 6.88], [2.162, 2.105, 6.889], [2.162, 6.516, 6.9], [6.487, 8.6, 8.358], [2.164, 4.299, 8.376], [6.486, 4.268, 8.447], [2.164, -0.007, 8.492], [0.058, 4.277, 9.934], [8.565, 0.015, 9.964], [4.267, 4.281, 9.94], [4.409, 0.014, 9.965], [8.604, 6.426, 11.476], [4.379, 6.428, 11.481], [8.544, 2.141, 11.55], [4.448, 2.141, 11.549], [2.167, 6.874, 13.088], [6.505, 3.215, 13.379], [6.502, 6.068, 13.386], [0.846, 0.657, 13.641], [3.522, 0.656, 13.645], [5.062, 7.702, 15.219], [7.958, 7.701, 15.218], [2.185, 4.995, 15.265], [8.032, 4.816, 15.301], [4.985, 4.815, 15.303], [7.949, 2.036, 15.374], [5.07, 2.035, 15.374], [2.185, 2.112, 15.441], [2.187, 7.751, 15.573], [0.691, 6.304, 17.233], [0.735, 3.466, 17.264], [0.71, 0.588, 17.256], [6.51, 6.301, 17.193], [6.51, 3.475, 17.251], [6.511, 0.533, 17.135], [3.682, 6.304, 17.233], [3.638, 3.465, 17.265], [3.664, 0.588, 17.257], [7.919, 4.901, 19.19], [7.94, 2.023, 19.203], [7.952, 7.784, 19.175], [5.102, 4.9, 19.191], [5.082, 2.023, 19.204], [5.069, 7.784, 19.175], [2.187, 4.904, 19.177], [2.188, 2.0, 19.206], [2.188, 7.78, 19.122], [6.511, 3.491, 21.229], [6.511, 0.568, 21.161], [6.511, 6.363, 21.17], [3.646, 3.492, 21.133], [3.603, 0.562, 21.096], [3.64, 6.376, 21.085], [0.73, 3.492, 21.13], [0.774, 0.561, 21.094], [0.736, 6.377, 21.084]]}}], "notes_on_the_results": {"notes": ["in cells 1 and 2 the two interfaces together are rich in the semiconductor's anions, as the search could choose among a face's endings and add atoms; a real contact with fewer to draw on could have another barrier", "the search could add or remove atoms at the chemical potentials given, as if from a reservoir, and the interface energy includes what that gained; had the two crystals been their only source, with pure elements left over, the same cells would give 1.10 J/m², or less if those elements reacted in turn", "the calculated gap is 0.2 to 0.4 eV narrower than the measured one"]}, "run_times": ["structure search with the learned potential PET-MAD, 2 runs (59 to 123 atoms): 321 to 954 s each on 16 vCPUs (AMD EPYC).", "r²SCAN relaxation in our DFT code, 2 runs (59 to 123 atoms): 55 to 155 s each on 16 vCPUs (AMD EPYC, Intel Xeon).", "r²SCAN single point in our DFT code (59 atoms): 118 s on 16 vCPUs (Intel Xeon).", "r²SCAN single point in our DFT code (123 atoms): 171 s on 16 vCPUs (AMD EPYC)."]}